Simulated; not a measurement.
{"formula": "ZnCrO3", "space_group": "C2/c", "property": "magnetic ordering temperature, exchange couplings and magnons", "method": {"name": "r²SCAN+U (U = 1 eV on Cr) fit to collinear orders' energies, with a classical Monte Carlo", "program": "The DFT code and UppASD 6.0.2", "known_error": "On oxides and fluorides with a U it was mostly too low, and came within a quarter of the measured ordering temperature for 7 of 9 in our first test but only 1 of 11 in a second, where it gave 0.1 to 2 times the measured one, and it was far too high for a ferromagnetic iodide."}, "notes": ["The couplings are from the energies of collinear orders, with the relaxed crystal held. 25 runs were made, in cells of up to 40 atoms. The k-meshes have 45 to 90 points.", "The Curie–Weiss temperature is much rougher than an ordering temperature, and can have the wrong sign where couplings compete.", "A coupling's neighbours are the number of such pairs that an atom of its first site has, on average.", "With the same couplings, quantum spins S would have mean-field and Curie–Weiss temperatures (S + 1)/S times as large as these classical ones.", "With a U the couplings and magnons may still be too strong. Classical spins order too low, which can hide that in the temperature.", "An element's sites are numbered as they come in the structure.", "The remaining notes are on the crystal's structure and ground state.", "r²SCAN+U can choose the wrong magnetic order, or give one to a crystal that really has none."], "structure": {"cell": {"a": 9.694, "b": 8.497, "c": 5.152, "beta": 96.73}, "sites": [["Zn", "8f", 0.1969, 0.0963, 0.309], ["Cr", "4e", 0, 0.4031, 0.25], ["Cr", "4e", 0, 0.7696, 0.25], ["O", "8f", 0.1005, 0.415, 0.6093], ["O", "8f", 0.1032, 0.2602, 0.0982], ["O", "8f", 0.1291, 0.1007, 0.6488]], "relaxed_in": "r²SCAN+U (U = 1 eV on Cr)", "starting_structure": "a calculated one from the Alexandria database"}, "values": {"curie_temperature_K": 94, "mean_field_temperature_K": 154, "curie_weiss_temperature_K": 152, "model_keeps_the_order": true, "magnon_bandwidth_meV": 81, "spin_wave_stiffness_meV_Å2": 66, "exchange_stiffness_pJ_per_m": 1.0, "mean_spins_with_what_they_induce_μB": {"Cr1": 2.0, "Cr2": 2.0}, "chief_couplings": [{"pair": "Cr1–Cr2", "distance_Å": 2.96, "neighbours": 2, "J_meV": 12.3}, {"pair": "Cr1–Cr2", "distance_Å": 3.11, "neighbours": 1, "J_meV": 1.2}, {"pair": "Cr1–Cr2", "distance_Å": 4.98, "neighbours": 2, "J_meV": 1.6}, {"pair": "Cr1–Cr2", "distance_Å": 5.38, "neighbours": 1, "J_meV": 2.5}, {"pair": "Cr1–Cr2", "distance_Å": 6.02, "neighbours": 2, "J_meV": -0.22}, {"pair": "Cr1–Cr1", "distance_Å": 3.06, "neighbours": 2, "J_meV": 8.7}, {"pair": "Cr1–Cr1", "distance_Å": 5.15, "neighbours": 2, "J_meV": -1.4}, {"pair": "Cr2–Cr2", "distance_Å": 4.69, "neighbours": 2, "J_meV": 3.1}, {"pair": "Cr2–Cr2", "distance_Å": 5.15, "neighbours": 2, "J_meV": -3.7}, {"pair": "Cr2–Cr2", "distance_Å": 5.23, "neighbours": 2, "J_meV": 0.6}, {"pair": "Cr2–Cr2", "distance_Å": 5.76, "neighbours": 2, "J_meV": 0.9}]}, "ground_state": {"method": "r²SCAN+U", "program": "dft", "energy_above_hull_meV_per_atom": 78, "magnetic_order": "ferromagnetic"}, "notes_on_the_results": {"notes": ["They are fitted to E = −Σ J e·e over pairs of unit vectors, so a positive J favours parallel spins. There are 16 couplings, out to 6.4 Å, which take in those of longer bonds. Of the couplings, 5 are too small to tell from none, and taken as none. The fit misses the energies by 0.32 meV per spin, where those energies span 39 meV per spin.", "All of one atom's couplings add up to: Cr1 +45.6, Cr2 +32.8 meV.", "In the model this order is stable against every small turn, so no spiral, canting or other order lies lower.", "The magnons are from linear spin-wave theory without anisotropy. Their stiffness is the geometric mean of three principal values that run from 46 to 100 meV Å².", "The remaining notes are on the crystal's structure and ground state.", "In our tests on oxides of tetravalent or pentavalent Cr, so narrow a gap in r²SCAN with a U was typically a quarter of HSE06's. So it may be several times too narrow, though the only one that we could set against measurement was too wide."]}, "run_times": {"this_property": ["r²SCAN+U single point, 25 runs (spin-polarised): from 13 s (20 atoms, 90 k-points) to 63 s (40 atoms, 45 k-points) on 16 vCPUs (AMD EPYC), summing to 11 min.", "UppASD, classical Heisenberg Monte Carlo temperature scan with the model's ground state and spin waves (4 spins and 28 couplings per cell, supercells of some thousands of spins): 27 s on 16 vCPUs (AMD EPYC).", "Together these used 3.2 vCPU-hours."]}}